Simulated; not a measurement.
{"material": "amorphous Zr₂₉Ti₂₈Sr₂₃Si₂₀ oxide", "nominal_atomic_percent": {"O": 63.9, "Si": 7.22, "Sr": 8.3, "Ti": 10.11, "Zr": 10.47}, "how_its_cells_were_made": "The learned potential PET-MAD-S 1.6 cooled 6 melts of about 99 atoms (starting temperature 3900 to 4200 K) at 85 to 93 K/ps, with its pressure corrected to DFT's, to 45% of their starting temperature, and then to 300 K in a few ps. VASP, in r²SCAN+rVV10 without spin, then relaxed each glass's atoms and volume at 0 K. Springs kept the hot anions from pairing. So fast a quench leaves more disorder than a real glass has, and the composition may really crystallise or unmix.", "cell": "Number 6 of 6. One cell's values scatter about the glass's.", "atoms_in_the_cell": {"O": 62, "Si": 7, "Sr": 8, "Ti": 10, "Zr": 10}, "structure": {"method": "A learned potential's quench, last relaxed in r²SCAN+rVV10 by our DFT code.", "cubic_cell_side_angstrom": 10.951, "positions_angstrom": {"O": [[10.89, 5.66, 4.29], [8.48, 8.06, 0.25], [8.54, 6.99, 5.92], [4.16, 2.07, 4.89], [5.32, 4.85, 3.31], [3.22, 8.54, 7.97], [5.77, 0.92, 7.45], [7.21, 10.85, 10.07], [6.94, 9.22, 4.77], [10.69, 3.69, 8.34], [8.43, 0.76, 5.89], [9.38, 7.5, 3.23], [10.95, 9.55, 4.06], [6.68, 2.86, 4.25], [1.64, 5.68, 8.74], [4.1, 5.93, 8.14], [6.55, 5.2, 6.17], [1.23, 4.9, 6.34], [3.11, 9.66, 0.64], [3.52, 5.06, 5.48], [9.79, 9.36, 9.38], [4.84, 0.73, 0.32], [0.34, 2.09, 1.72], [6.34, 2.65, 1.25], [9.71, 1.16, 3.62], [1.78, 0.01, 9.69], [7.61, 4.98, 8.67], [7.51, 9.89, 7.75], [1.49, 3.57, 3.69], [7.55, 7.56, 8.83], [9.21, 3.46, 2.51], [2.81, 2.4, 1.49], [5.06, 6.93, 1.83], [4.45, 9.86, 3.04], [6.06, 6.25, 10.32], [7.36, 2.72, 7.55], [1.93, 1.01, 3.6], [3.12, 10.53, 5.9], [9.24, 1.5, 8.6], [7.85, 5.6, 1.53], [0.25, 7.5, 6.9], [2.94, 3.19, 9.5], [9.96, 6.49, 9.46], [2.87, 5.82, 2.9], [5.98, 7.79, 6.81], [9.49, 9.31, 6.03], [5.64, 8.78, 0.18], [1.4, 8.34, 9.85], [6.67, 10.71, 1.91], [8.97, 3.89, 10.39], [3.62, 7.15, 10.59], [8.83, 1.28, 1.06], [4.32, 4.65, 0.9], [5.7, 2.55, 9.59], [9.2, 4.64, 6.58], [4.81, 3.47, 7.26], [1.75, 7.4, 4.65], [2.19, 2.42, 6.77], [0.4, 0.61, 5.94], [8.13, 5.16, 4.1], [0.54, 9.58, 0.87], [10.71, 6.29, 1.05]], "Si": [[5.1, 7.24, 0.21], [9.73, 1.94, 2.22], [4.28, 5.52, 2.24], [5.81, 2.46, 8.01], [8.09, 5.43, 5.68], [1.74, 9.73, 10.72], [1.71, 2.33, 2.66]], "Sr": [[0.74, 9.76, 7.7], [2.01, 9.52, 2.93], [10.75, 3.03, 5.6], [4.6, 10.4, 8.97], [3.92, 8.19, 5.65], [6.04, 0.5, 4.4], [7.27, 8.22, 2.49], [0.65, 2.21, 10.09]], "Ti": [[2.59, 1.18, 5.43], [4.83, 10.14, 1.33], [10.03, 10.84, 5.0], [2.81, 7.11, 8.97], [8.05, 9.18, 9.58], [8.89, 3.43, 8.65], [7.89, 0.81, 7.56], [7.6, 8.65, 6.29], [7.03, 0.97, 0.61], [1.88, 5.5, 4.51]], "Zr": [[4.22, 2.83, 0.08], [2.77, 4.19, 7.62], [6.12, 6.23, 8.05], [8.2, 5.87, 10.41], [7.11, 3.9, 2.61], [9.73, 5.65, 2.62], [10.79, 5.77, 7.73], [5.11, 3.82, 5.17], [10.56, 7.76, 4.93], [10.5, 7.95, 10.91]]}}, "density": {"method": "The volume that VASP's r²SCAN+rVV10 gave after the learned potential's quench.", "known_error": "It was 4% from the measured density (root mean square) in 45 oxide glasses and dense films.", "g_per_cm3": 4.15}, "thermal_conductivity": {"method": "Calculated by the harmonic theory of Allen and Feldman, in r²SCAN+rVV10 without spin, by our plane-wave PAW DFT code. That relaxed the cell's atoms again at its volume, to 0.003 eV/Å, and found its force constants by perturbation theory, at 500 eV and Γ. They were interpolated to 4×4×4 wavevectors, with the long-ranged forces of the Born charges. A mode's diffusivity sums its couplings to the others by the heat flux, and we gave that sum's delta function a Gaussian's standard deviation of 1.2 meV, which is four spacings of the lower half of the modes. The modes have Bose–Einstein statistics, and the structure is frozen at every temperature. Anharmonicity, the long free paths of sound waves, any electrons' heat and a film's interfaces are left out.", "known_error": "It usually reads low, and it failed its check on films. For about 55 bulk oxide glasses at room temperature, it gave a median 0.8 of the measured value, and 0.65 to 1.1 for eight in ten. About a quarter of those were measured as diffusivities, which we multiplied by our own heat capacities. For 19 oxide and nitride films the median was 0.8 too, but that range was 0.5 to 1.6, and it predicted the changes between one laboratory's films no better than assuming none. In–Zn and In–Ga–Zn oxides read 0.45 to 0.75, and no oxide of Hf or Zr could be checked. Other temperatures are nearly unchecked, and the cold values can be much lower still, as Si₃N₄'s was at 100 K.", "cautions": ["Some of these results are doubtful; see the notes after them."], "at_300_k_w_per_m_k": 0.839, "along_x_y_and_z_at_300_k_w_per_m_k": [0.826, 0.849, 0.843], "by_temperature_w_per_m_k": {"100 K": 0.447, "150 K": 0.602, "200 K": 0.71, "250 K": 0.785, "300 K": 0.839, "400 K": 0.908, "500 K": 0.947, "600 K": 0.971}, "notes_on_the_results": {"cautions": ["In this cell, some interpolated modes away from Γ are imaginary, and are left out."]}}, "dielectric_response": {"method": "Perturbation theory in r²SCAN+rVV10 by our DFT code, on a shifted 2×2×2 mesh, with the ions' part from the harmonic modes at Γ. One soft mode can dominate that part in a cell.", "known_error": "These weren't themselves checked against measurements. In 356 oxide cells both constants were a median 2% above those of a method in VASP, whose static constant erred by about 25% against measured oxides. That one was 1.6 to 1.8 times too high for five of nine films with much La or Zr, and only 0.4 to 0.6 of the four highest measured constants, those of Nb₂O₅, SrTa₂O₆, LaLuO₃ and a bismuth borate.", "electronic_dielectric_constant": 3.78, "static_dielectric_constant": 24.2, "mean_born_charges_e": {"O": -2.26, "Si": 3.55, "Sr": 2.62, "Ti": 4.42, "Zr": 5.02}}, "run_times": ["r²SCAN+rVV10 relaxation, perturbation theory with a field and Allen–Feldman sums in our DFT code (97 atoms): 572 s on 16 vCPUs (AMD EPYC)."]}